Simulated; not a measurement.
{"formula": "Ca10Ge16B6O51", "space_group": "Pba2", "property": "relaxed structure and ground state", "method": {"name": "MS2", "program": "VASP 6.6.1", "in_general": "The crystal is relaxed with density functional theory in VASP, a plane-wave PAW code, using MS2, a meta-GGA functional, with spin. DFT starts from a learned potential's guess (PET-MAD or PET-OMat) where that lies near the starting structure, and from the starting structure too where the guess goes far. A few collinear magnetic orders are tried wherever a moment survives, and the relaxation keeps the starting symmetry unless such an order lowers it. All this is at 0 K, for perfectly ordered crystals, without zero-point energy, spin–orbit coupling, a Hubbard U or long-range dispersion forces. VASP gives the energies, forces and stresses, and our own optimiser moves the atoms and the cell, with the stress corrected for the finite cutoff. In our tests, runs on one structure settled in states up to 0.17 eV per atom apart, and volumes were up to 8% too small."}, "structure": {"cell": {"a": 15.103, "b": 26.356, "c": 4.729}, "sites": [["Ca", "4c", 0.0066, 0.0992, 0], ["Ca", "4c", 0.1159, 0.7954, 0.0116], ["Ca", "4c", 0.1385, 0.6461, 0.9987], ["Ca", "4c", 0.1467, 0.2232, 0.0134], ["Ca", "4c", 0.2448, 0.9243, 0.0308], ["Ge", "4c", 0.0086, 0.7152, 0.5124], ["Ge", "4c", 0.0412, 0.4223, 0.5198], ["Ge", "4c", 0.0808, 0.3463, 0.0206], ["Ge", "4c", 0.1074, 0.9941, 0.5112], ["Ge", "4c", 0.1474, 0.5252, 0.5153], ["Ge", "4c", 0.1887, 0.1291, 0.5189], ["Ge", "4c", 0.2151, 0.0492, 0.0179], ["Ge", "4c", 0.2144, 0.3229, 0.5256], ["B", "4c", 0.0197, 0.1782, 0.4805], ["B", "4c", 0.1238, 0.8808, 0.4904], ["B", "4c", 0.2006, 0.7226, 0.5499], ["O", "2a", 0, 0, 0.6756], ["O", "4c", 0.0018, 0.382, 0.7903], ["O", "4c", 0.0064, 0.2283, 0.3235], ["O", "4c", 0.0173, 0.6676, 0.2538], ["O", "4c", 0.0252, 0.1813, 0.7733], ["O", "4c", 0.0503, 0.8536, 0.3604], ["O", "4c", 0.057, 0.5561, 0.3521], ["O", "4c", 0.0684, 0.2889, 0.7885], ["O", "4c", 0.1026, 0.158, 0.3301], ["O", "4c", 0.1067, 0.4699, 0.6844], ["O", "4c", 0.1119, 0.4008, 0.2482], ["O", "4c", 0.1109, 0.7182, 0.6962], ["O", "4c", 0.1115, 0.0412, 0.246], ["O", "4c", 0.1162, 0.9344, 0.3438], ["O", "4c", 0.1291, 0.8818, 0.7832], ["O", "4c", 0.1442, 0.0909, 0.7886], ["O", "4c", 0.1464, 0.3014, 0.2508], ["O", "4c", 0.1763, 0.3642, 0.7905], ["O", "4c", 0.185, 0.9936, 0.7897], ["O", "4c", 0.1877, 0.5656, 0.7848], ["O", "4c", 0.2006, 0.7223, 0.2587], ["O", "4c", 0.2036, 0.8575, 0.341], ["O", "4c", 0.2215, 0.5043, 0.2492], ["O", "4c", 0.2392, 0.7694, 0.6974], ["O", "4c", 0.2452, 0.603, 0.2494], ["O", "4c", 0.2478, 0.1782, 0.6939]], "relaxed_in": "MS2", "starting_structure": "a measured one from the Crystallography Open Database", "before_relaxation": {"space_group": "Pba2", "cell": {"a": 15.119, "b": 26.338, "c": 4.714}, "sites": [["Ca", "4c", 0.0071, 0.0986, 0], ["Ca", "4c", 0.1161, 0.7956, 0.0095], ["Ca", "4c", 0.138, 0.6457, 0.9988], ["Ca", "4c", 0.1468, 0.2235, 0.0119], ["Ca", "4c", 0.2459, 0.9247, 0.0261], ["Ge", "4c", 0.0088, 0.7155, 0.5107], ["Ge", "4c", 0.0412, 0.4223, 0.517], ["Ge", "4c", 0.0807, 0.3461, 0.018], ["Ge", "4c", 0.1074, 0.9942, 0.511], ["Ge", "4c", 0.147, 0.5252, 0.5138], ["Ge", "4c", 0.1885, 0.1293, 0.5162], ["Ge", "4c", 0.2154, 0.0493, 0.0168], ["Ge", "4c", 0.2147, 0.3232, 0.5212], ["B", "4c", 0.0198, 0.1785, 0.4807], ["B", "4c", 0.1249, 0.8808, 0.4898], ["B", "4c", 0.2007, 0.7227, 0.5388], ["O", "2a", 0, 0, 0.6728], ["O", "4c", 0.0018, 0.3822, 0.7872], ["O", "4c", 0.0064, 0.2285, 0.3211], ["O", "4c", 0.0176, 0.6677, 0.2529], ["O", "4c", 0.0253, 0.1812, 0.7718], ["O", "4c", 0.0499, 0.854, 0.3587], ["O", "4c", 0.057, 0.5561, 0.3537], ["O", "4c", 0.0675, 0.2891, 0.7823], ["O", "4c", 0.1031, 0.158, 0.3273], ["O", "4c", 0.1071, 0.47, 0.6805], ["O", "4c", 0.1112, 0.4007, 0.2461], ["O", "4c", 0.1114, 0.7183, 0.6914], ["O", "4c", 0.1118, 0.0413, 0.2458], ["O", "4c", 0.1161, 0.9351, 0.3399], ["O", "4c", 0.1291, 0.8822, 0.7827], ["O", "4c", 0.1448, 0.0909, 0.7845], ["O", "4c", 0.1466, 0.3016, 0.2507], ["O", "4c", 0.1763, 0.3639, 0.7859], ["O", "4c", 0.1844, 0.9942, 0.7861], ["O", "4c", 0.1877, 0.5651, 0.7825], ["O", "4c", 0.2009, 0.7224, 0.2555], ["O", "4c", 0.2032, 0.8576, 0.3379], ["O", "4c", 0.2208, 0.5046, 0.2487], ["O", "4c", 0.2399, 0.7699, 0.6934], ["O", "4c", 0.2451, 0.6028, 0.2493], ["O", "4c", 0.2478, 0.1779, 0.6922]]}}, "values": {"volume_Å3_per_atom": 11.34, "density_g_per_cm3": 4.31, "formation_energy_eV_per_atom": -2.333, "band_gap_eV": 3.43, "least_direct_gap_eV": 3.49, "magnetic_order": "none"}, "measured": ["The calculation began from the structure of COD 4326211 (Inorganic Chemistry, 2011, doi:10.1021/ic2008254)."], "notes_on_the_results": {"notes": ["Relaxed Ca₁₀Ge₁₆B₆O₅₁: space group Pba2, 166 atoms in the primitive cell, 11.34 Å³ per atom, 4.31 g/cm³", "Neighbours: Ca1 and Ca3 have 8 O (7 at 2.26 to 2.63 and 1 at 3.03 to 3.15 Å) [more O from 3.38 Å]. Ca2 has 8 O at 2.45 to 2.62 Å. Ca4 has 8 O at 2.35 to 2.59 Å. Ca5 has 8 O (7 at 2.28 to 2.47 and 1 at 3.03 Å). Ge1, Ge2, Ge4, Ge5, Ge6 and Ge8 have 4 O at 1.75 to 1.81 Å [GeO₄ tetrahedron, angles 102 to 123°]. Ge3 and Ge7 have 6 O at 1.86 to 1.91 Å [GeO₆ octahedron, angles 83 to 96°]. B1, B2 and B3 have 4 O at 1.38 to 1.58 Å. O1 has 2 Ge at 1.81 Å (129° apart) and 2 Ca at 3.03 Å. O2, O4, O8, O11, O13, O16, O17, O18, O19, O20, O23 and O25 have 2 Ge at 1.75 to 1.91 Å (119 to 126° apart) and 1 Ca at 2.26 to 2.49 Å. O3, O9, O12, O14, O22, O24 and O26 have 1 B at 1.52 to 1.58 Å, 1 Ge at 1.75 to 1.78 Å (B–O–Ge 120 to 127°) and 2 Ca at 2.37 to 2.63 Å. O5, O15 and O21 have 1 B at 1.38 to 1.39 Å and 3 Ca at 2.35 to 2.59 Å. O6 has 2 B at 1.46 Å (132° apart) and 2 Ca at 2.28 and 2.46 Å. O7 and O10 have 2 Ge at 1.77 to 1.78 Å (125 to 127° apart) and 1 Ca at 3.03 to 3.15 Å. The shortest Ca–B distance is 3.06 Å, Ge–Ge 3.14 Å, Ca–Ge 3.32 Å and Ca–Ca 3.34 Å.", "Formation energy: −2.333 eV per atom, from fcc Ca (space group Fm-3m), Ge (space group Fd-3m), α-rhombohedral B (space group R-3m) and O₂ molecules.", "Magnetism: no moments survive from a start with parallel spins.", "Band gap (MS2): 3.43 eV, indirect, from the zone-boundary point k = (0, 0, 0.5) to Γ. The least direct gap is 3.49 eV, at Γ. Here k is in the reciprocal axes of the conventional cell."]}, "run_times": {"this_calculation": ["The learned potential PET-MAD, first guess at the structure, which DFT may not use (166 atoms): 63 s on 4 vCPUs (Intel Xeon).", "VASP, MS2 single point, 2 runs (166 atoms): 2.9 h (4 k-points, spin-polarised, light settings) and 4.9 h (12 k-points) on 16 vCPUs (AMD EPYC).", "The learned potential PET-OMat, finite-difference Hessian to precondition DFT's relaxation (166 atoms): 79 s on 4 vCPUs (Intel Xeon).", "VASP, MS2 relaxation (166 atoms, 4 k-points, 4 steps): 5.4 h on 32 vCPUs (Intel Xeon).", "VASP, MS2 single point with band energies (166 atoms, 8 k-points, bands at 50 k-points): 8.4 h on 32 vCPUs (Intel Xeon).", "Together these used 566 vCPU-hours."]}}